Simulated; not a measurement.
{"formula": "BaCu2O3", "space_group": "Cmmm", "property": "electronic permittivity and Born charges", "method": {"name": "HSE06 perturbation theory, with the ions held, on the structure from r²SCAN, in its magnetic order and averaged over that order's domains", "program": "dft", "known_error": "In our tests of HSE06 on 15 magnetic insulators, beside four in which it gave no value or didn't finish, the electronic permittivity was typically 6% from the measured one, and no crystal's mean error was much over 10%, except in two compounds of Eu, whose values were 20 and 51% too high."}, "notes": ["The indices and the reflectance, at normal incidence, hold well below the gap and above the vibrations, and the polarisability is by Clausius and Mossotti's relation. A single permittivity is a mean over directions, and the single index and the reflectance follow from the mean electronic permittivity. The principal indices are listed lowest first, and the birefringence is their spread.", "Tensors have x along a and y in the plane of a and b, and a Born tensor is that of the atom at its site's listed position, with a row for each direction of the field. An element's sites are numbered in the structure's order.", "The structure's stability wasn't tested in HSE06.", "The remaining notes are on the crystal's structure and ground state.", "r²SCAN can choose the wrong magnetic order, or give one to a crystal that really has none."], "caution": "Some of these results are doubtful; see the notes after them.", "structure": {"cell": {"a": 3.969, "b": 11.589, "c": 3.894}, "sites": [["Ba", "2a", 0, 0, 0], ["Cu", "4j", 0, 0.3357, 0.5], ["O", "2c", 0.5, 0, 0.5], ["O", "4j", 0, 0.1736, 0.5]], "relaxed_in": "r²SCAN", "starting_structure": "a calculated one, made by putting other elements into a structure from the Materials Project or the Crystallography Open Database and relaxing it with the learned potential PET-OMat"}, "values": {"electronic_permittivity": 4.56, "refractive_index": 2.13, "principal_refractive_indices": [1.82, 2.147, 2.397], "birefringence": 0.577, "reflectance_below_the_gap": 0.131, "electronic_polarisability_Å3_per_formula_unit": 11.6, "electronic_permittivity_tensor": [[5.75, 0, 0], [0, 4.61, 0], [0, 0, 3.31]], "born_charges_e": [{"site": "Ba", "mean": 2.79, "tensor": [[2.39, 0, 0], [0, 2.54, 0], [0, 0, 3.43]]}, {"site": "Cu", "mean": 1.81, "tensor": [[2.69, 0, 0], [0, 2.4, 0], [0, 0, 0.35]]}, {"site": "O1", "mean": -2.25, "tensor": [[-1.95, 0, 0], [0, -2.98, 0], [0, 0, -1.82]]}, {"site": "O2", "mean": -2.08, "tensor": [[-2.91, 0, 0], [0, -2.18, 0], [0, 0, -1.15]]}]}, "ground_state": {"method": "r²SCAN", "program": "dft", "energy_above_hull_meV_per_atom": 11, "magnetic_order": "antiferromagnetic"}, "notes_on_the_results": {"notes": ["Where the gap without exact exchange is narrow or closed, as it is here, HSE06's electronic permittivity can be far off.", "The remaining notes are on the crystal's structure and ground state.", "Without a U, the gap in r²SCAN of a compound with moments on an open d shell can be several times too narrow."]}, "run_times": {"this_property": ["HSE06 single point (12 atoms, 45 k-points, spin-polarised): 96 s on 16 vCPUs (AMD EPYC).", "HSE06 DFPT permittivity and Born charges with their ground state (12 atoms, 45 k-points, spin-polarised): 12 min on 16 vCPUs (AMD EPYC).", "Together these used 3.7 vCPU-hours."]}}